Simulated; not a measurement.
{"subject": "Diffusion of one Rh adatom on bare RuO₂(110)", "series": ["Adatoms on bare RuO₂(110), in which the adatom changes", "Rh adatoms on bare faces of compounds and semiconductors, in which the substrate changes"], "substrate": "The cell has Ru₃₆O₇₂ and one adatom, in 11.25 × 11.25 Å at 112°, and is 24.3 Å high. The slab was cut from the bulk crystal, with 3 trilayers. The lowest is held at the bulk's places. Its lattice constants are r²SCAN+rVV10's. This slab's lowest state is magnetic in r²SCAN+rVV10, and more weakly so in RPBE, which wasn't checked against a measurement. In rev-vdW-DF2 the slab's moments of over 0.3 μB are all parallel. The clean slab was relaxed in each semilocal method, also from one random shake, which found nothing lower by over 0.02 eV.", "method": {"rev-vdW-DF2": "Plane-wave PAW in the DFT code, with a cutoff of 510 eV (the middle of a smooth one), 3 × 3 k-points centred on Γ, Gaussian smearing of 0.15 eV extrapolated to zero, and a dipole correction. Spin is collinear, with a free moment. Each site and saddle is converged to 0.03 eV/Å on DFT's own forces, and each saddle's DFT curvature along its path is negative or nearly zero, unless a doubt says otherwise. Forces had an SCF tolerance of 1e-6 eV an atom, which is looser than the default. Each energy had the default, and the program's search for lower electronic states. In a magnetic slab that search keeps the order of the slab's moments.", "r²SCAN+rVV10": "Converged in the same way in the same cell, with a cutoff of 570 eV. rev-vdW-DF2's points didn't give its barriers, so it had a search of its own, from those paths.", "RPBE": "Converged in the same way in the same cell, with a cutoff of 510 eV. rev-vdW-DF2's points didn't give its barriers, so it had a search of its own, from those paths.", "search": "The learned potential PET-MAD-S v1.6.0, corrected to this case's 138 rev-vdW-DF2 points, proposed the structures. From 11 unlike places it found 6 sites and traced 9 paths between sites. Exchange with the surface's atoms isn't covered. Every energy here is DFT's, but which sites a saddle joins, and the stability of each point in other directions, rest on that corrected potential.", "left_out": "The energies have no zero-point or thermal part, and no spin–orbit coupling. The cell is neutral, and the surface has no defects but those named."}, "known_errors": ["Against 87 measured barriers on flat faces, mostly of metals, r²SCAN+rVV10's median error is 26% (0.08 eV), more often too high than too low, which misses our mark of 20%. Between cases that share an adatom or a substrate and differ by over 0.1 eV, it has the right order in 169 of 186 pairs, with a mean error of 47% of the mean difference. The measurements have errors too, and those of different laboratories sometimes differ severalfold. Only 9 of them aren't on metals (Ge(001), Si(001), TiO2(110), graphene), and there the median error is 31% (0.09 eV), or 26% in PBEsol.", "Against 26 measured adsorption energies of metal atoms, nearly all on metals, r²SCAN+rVV10's median error is 26% (0.53 eV; always guessing the measured median gives 15%), and it binds too strongly in 21. That misses our mark of 10%.", "A harder search from other starts, begun on another potential, was made for 19 random cases of this sort (4 slower ones, on the less symmetric faces above all, had not ended, and may do worse). It changed 1 of 18 barriers by over 0.03 eV (+0.12 eV), and 3 more had a value in only one of the searches. Rearranged structures are only met by chance, and it met one over 0.1 eV below the usual search's lowest in 4 of those cases. In one its lowest site was 0.1 eV (3%) lower.", "Thicker or wider slabs of this sort weren't tried with an adatom."], "meanings": "An adsorption energy is from the clean slab and the free atom, and is negative where the atom binds. A barrier for hopping is the highest saddle on the lowest route that was found from the adatom's lowest site to a copy of it, less that site's energy. A structure counts as rearranged, and not as a site, if an atom of the slab has left its place, or if the adatom lies over 2 Å below where it would touch the slab from above (by covalent radii).", "doubts": ["Some of these results are doubtful; see the notes after them."], "energies_eV": {"barrier for hopping, in the easiest direction": {"r²SCAN+rVV10": 0.322, "RPBE": 0.435}, "barrier for hopping, in any other direction": {"r²SCAN+rVV10": 0.566, "RPBE": 0.692}, "adsorption energy": {"rev-vdW-DF2": -3.636, "r²SCAN+rVV10": -3.254, "RPBE": -2.766}}, "not_found": ["rev-vdW-DF2 has no barrier for hopping in the easiest direction, as it didn't converge on a saddle at the top of the path.", "rev-vdW-DF2 has no barrier for hopping in any other direction, as it didn't converge on a saddle at the top of the path."], "agreement_between_methods": ["The barrier for hopping spans 0.113 eV among these 2 methods, or 30% of their mean size.", "The adsorption energy spans 0.870 eV among these 3 methods, or 27% of their mean size.", "They agree on the sign of each energy that more than one of them gives."], "rates_per_second": {"about": "At 25, 100, 250 and 400 °C, for crossing one copy of that saddle from the site that its barrier counts from, by transition-state theory with no tunnelling or recrossing. The prefactors haven't been checked against measurements, and an error of 0.1 eV in a barrier changes a rate 49-fold at 25 °C and 5.6-fold at 400 °C.", "hopping, in the easiest direction": {"prefactor": "6.2e12, 7.8e12, 1.1e13, 1.4e13 (assumed to be kT/h, so these rates may be tenfold off or more)", "r²SCAN+rVV10": "2.2e7, 3.5e8, 8.6e9, 5.4e10", "RPBE": "2.8e5, 1.0e7, 7.0e8, 7.8e9", "fastest_over_slowest": "81, 34, 12, 7"}, "hopping, in any other direction": {"prefactor": "6.2e12, 7.8e12, 1.1e13, 1.4e13 (assumed to be kT/h, so these rates may be tenfold off or more)", "r²SCAN+rVV10": "1.7e3, 1.8e5, 3.8e7, 8.1e8", "RPBE": "1.2e1, 3.5e3, 2.3e6, 9.2e7", "fastest_over_slowest": "1.3e2, 50, 16, 8.8"}}, "sites_and_saddles_in_rev-vdW-DF2": {"lowest site": {"nearest_neighbours_A": "1 O at 1.84, 1 O at 2.11, 1 Ru at 2.31", "height_over_the_clean_slab's_outermost_atom_A": 1.02, "most_displaced_atom_of_the_slab": "O, by 1.00 Å, with its neighbours 1 Rh at 1.84, 1 Ru at 1.87 Å", "adatom's_Bader_charge_e": 0.58, "adatom's_Hirshfeld_moment_muB_along_the_top_layer's": -0.08, "change_in_the_work_function_eV": -0.34, "atoms_around_the_adatom_A": "Rh 0.00 0.00 0.00; O 1.50 -1.02 -0.26; O -1.57 1.06 -0.94; Ru -0.31 0.21 -2.28; O -1.41 -1.39 -2.30; O 0.77 1.83 -2.30; Ru 2.23 -1.51 -1.91; O 1.00 -0.68 -3.42; O 3.34 0.09 -2.10; O 1.15 -3.14 -2.10; O -1.65 1.12 -3.46; Ru -2.90 1.96 -2.12; Ru -0.80 -3.27 -2.35; Ru 2.74 1.96 -2.35"}, "other site 1": {"energy_over_the_lowest_site_eV": 0.01, "nearest_neighbours_A": "1 O at 1.99, 1 O at 2.01, 1 Ru at 2.53, 1 Ru at 2.64", "height_over_the_clean_slab's_outermost_atom_A": 0.61, "most_displaced_atom_of_the_slab": "O, by 0.24 Å", "adatom's_Bader_charge_e": 0.53, "adatom's_Hirshfeld_moment_muB_along_the_top_layer's": 0.01, "change_in_the_work_function_eV": -0.41, "atoms_around_the_adatom_A": "Rh 0.00 0.00 0.00; O 0.64 -0.24 -1.86; O -1.76 -0.90 -0.37; Ru 0.00 1.69 -1.89; Ru -0.54 -1.90 -1.76; O 0.80 -2.72 -0.62; O -1.97 1.54 -1.82; O 1.98 1.78 -1.75; Ru 2.60 -0.09 -1.91; Ru -3.01 -0.10 -1.69; O -1.78 -0.96 -3.04; O -0.61 3.51 -1.73; O 0.80 -2.73 -3.01; O 3.20 -1.96 -1.78; O 0.03 1.69 -3.81"}, "other site 2": {"energy_over_the_lowest_site_eV": 0.36, "nearest_neighbours_A": "2 O at 1.96, 1 Ru at 2.38", "height_over_the_clean_slab's_outermost_atom_A": 1.25, "most_displaced_atom_of_the_slab": "O, by 0.14 Å", "adatom's_Bader_charge_e": 0.61, "adatom's_Hirshfeld_moment_muB_along_the_top_layer's": -0.7, "change_in_the_work_function_eV": -0.72, "atoms_around_the_adatom_A": "Rh 0.00 0.00 0.00; O -1.33 0.90 -1.12; O 1.33 -0.90 -1.12; Ru 0.00 0.00 -2.38; O -1.10 -1.62 -2.44; O 1.10 1.62 -2.44; Ru -2.60 1.76 -2.38; Ru 2.60 -1.76 -2.38; O -1.28 0.87 -3.64; O 1.28 -0.87 -3.64"}, "other site 3": {"energy_over_the_lowest_site_eV": 0.591, "nearest_neighbours_A": "2 O at 2.17, 2 Ru at 2.54", "height_over_the_clean_slab's_outermost_atom_A": 0.68, "most_displaced_atom_of_the_slab": "O, by 0.07 Å", "adatom's_Bader_charge_e": 0.4, "adatom's_Hirshfeld_moment_muB_along_the_top_layer's": -0.8, "change_in_the_work_function_eV": -0.48, "atoms_around_the_adatom_A": "Rh 0.00 0.00 0.00; O -0.69 -1.02 -1.79; O 0.69 1.02 -1.79; Ru -1.32 0.89 -1.98; Ru 1.32 -0.89 -1.98; O -3.05 -1.74 -0.67; O 0.49 3.48 -0.67; O -0.49 -3.48 -0.67; O 3.05 1.74 -0.67; Ru -1.79 -2.64 -1.78; Ru 1.79 2.64 -1.78; O -3.25 0.76 -1.84; O 1.91 -2.74 -1.84; O -1.91 2.74 -1.84; O 3.25 -0.76 -1.84; O -1.28 0.87 -3.89; O 1.28 -0.87 -3.89"}}, "in_the_other_searches": {"r²SCAN+rVV10": {"lowest site": {"nearest_neighbours_A": "1 O at 2.06, 1 O at 2.17, 1 Ru at 2.40", "size_of_the_adatom's_moment_muB": 1.11}, "saddle of the easiest hop": {"nearest_neighbours_A": "1 O at 1.98, 1 Ru at 2.59, 1 Ru at 2.60, 1 O at 2.68, 2 O at 2.78, 1 Ru at 2.93", "size_of_the_adatom's_moment_muB": 1.11}}, "RPBE": {"lowest site": {"nearest_neighbours_A": "1 O at 1.85, 1 O at 2.14, 1 Ru at 2.34", "size_of_the_adatom's_moment_muB": 0.26}, "saddle of the easiest hop": {"nearest_neighbours_A": "1 O at 1.86, 1 O at 2.13, 1 Ru at 2.45", "size_of_the_adatom's_moment_muB": 0.05}}}, "clean_surface": {"work_function_eV": {"rev-vdW-DF2": 5.67, "r²SCAN+rVV10": 5.67, "RPBE": 5.34}, "top_layer's_d_band_centre_from_the_Fermi_level_eV": {"rev-vdW-DF2": {"Ru": -1.2}}, "largest_Hirshfeld_moment_of_an_atom_muB": {"rev-vdW-DF2": 0.47, "r²SCAN+rVV10": 1.47, "RPBE": 0.63}}, "free_atom": {"moment_muB": {"rev-vdW-DF2": 3.0, "r²SCAN+rVV10": 3.0, "RPBE": 3.0}}, "notes_on_the_results": {"doubts": ["The search in RPBE ended with a site or path that DFT hadn't converged and that might change a barrier.", "The methods give the adatom unlike spins at its lowest site, with 0.1 μB in rev-vdW-DF2, 1.1 μB in r²SCAN+rVV10 and 0.3 μB in RPBE."]}, "run_times": ["r²SCAN+rVV10 relaxation of a clean slab (108 atoms): 1,003 s on 16 vCPUs (AMD EPYC).", "rev-vdW-DF2 relaxation of a clean slab, 2 runs (108 atoms): 111 to 1,212 s each on 16 vCPUs (AMD EPYC).", "search for sites and paths on the learned potential PET-MAD-S v1.6.0 (109 atoms): 2,768 s on 8 vCPUs (AMD EPYC).", "rev-vdW-DF2 single points that steer the search in the DFT code, 11 runs (109 atoms): 383 to 2,625 s each on 16 vCPUs (AMD EPYC, AMD EPYC 9755, Intel Xeon, Intel Xeon 6975P-C).", "search for sites and paths on the learned potential PET-MAD-S v1.6.0, corrected to the DFT points so far, 29 runs (109 atoms): 1,826 to 9,010 s each on 8 vCPUs (AMD EPYC, Intel Xeon).", "rev-vdW-DF2 points that settle a minimum, and its search for lower states, in the DFT code, 5 runs (109 atoms): 827 to 2,837 s each on 16 vCPUs (AMD EPYC, Intel Xeon, Intel Xeon 6975P-C).", "rev-vdW-DF2 points that settle a saddle, and its search for lower states, in the DFT code, 16 runs (109 atoms): 817 to 9,281 s each on 16 vCPUs (AMD EPYC, AMD EPYC 9755, Intel Xeon, Intel Xeon 6975P-C, Intel Xeon Platinum 8375C).", "search for sites and paths on the learned potential PET-MAD-S v1.6.0, corrected to the DFT points so far, 6 runs (109 atoms): 2,823 to 13,722 s each on 16 vCPUs (AMD EPYC, Intel Xeon).", "rev-vdW-DF2 single point of a clean slab, with the search for lower states, in the DFT code (108 atoms): 572 s on 16 vCPUs (AMD EPYC).", "rev-vdW-DF2 states of a free atom in the DFT code (1 atoms): 38 s on 8 vCPUs (AMD EPYC).", "r²SCAN+rVV10 single point of a clean slab, with the search for lower states, in the DFT code (108 atoms): 760 s on 16 vCPUs (AMD EPYC).", "r²SCAN+rVV10 states of a free atom in the DFT code (1 atoms): 56 s on 8 vCPUs (AMD EPYC).", "r²SCAN+rVV10 points that settle a minimum, and its search for lower states, in the DFT code (109 atoms): 1,376 s on 32 vCPUs (Intel Xeon 6975P-C).", "r²SCAN+rVV10 single points that steer the search in the DFT code, 8 runs (109 atoms): 588 to 1,796 s each on 16 vCPUs (AMD EPYC 9755, Intel Xeon 6975P-C).", "r²SCAN+rVV10 points that settle a minimum, and its search for lower states, in the DFT code (109 atoms): 3,450 s on 16 vCPUs (Intel Xeon 6975P-C).", "r²SCAN+rVV10 points that settle a saddle, and its search for lower states, in the DFT code, 4 runs (109 atoms): 1,975 to 5,124 s each on 16 vCPUs (AMD EPYC 9755, Intel Xeon Platinum 8488C).", "r²SCAN+rVV10 points that settle a saddle, and its search for lower states, in the DFT code, 3 runs (109 atoms): 124 to 257 s each on one H100.", "r²SCAN+rVV10 single points that steer the search in the DFT code (109 atoms): 34 s on one H100.", "r²SCAN+rVV10 points that settle a minimum, and its search for lower states, in the DFT code, 2 runs (109 atoms): 70 to 142 s each on one H100.", "RPBE relaxation of a clean slab, 2 runs (108 atoms): 69 to 677 s each on 16 vCPUs (AMD EPYC, Intel Xeon).", "RPBE single point of a clean slab, with the search for lower states, in the DFT code (108 atoms): 372 s on 16 vCPUs (AMD EPYC).", "RPBE states of a free atom in the DFT code (1 atoms): 24 s on 8 vCPUs (AMD EPYC).", "RPBE points that settle a minimum, and its search for lower states, in the DFT code (109 atoms): 2,765 s on 16 vCPUs (Intel Xeon 6975P-C).", "RPBE single points that steer the search in the DFT code, 5 runs (109 atoms): 455 to 5,180 s each on 16 vCPUs (AMD EPYC 9755, Intel Xeon 6975P-C).", "RPBE single points that steer the search in the DFT code, 3 runs (109 atoms): 23 to 68 s each on one H100.", "RPBE points that settle a minimum, and its search for lower states, in the DFT code, 7 runs (109 atoms): 90 to 175 s each on one H100.", "RPBE points that settle a saddle, and its search for lower states, in the DFT code, 18 runs (109 atoms): 75 to 236 s each on one H100.", "rev-vdW-DF2 points that settle a saddle, and its search for lower states, in the DFT code, 2 runs (109 atoms): 80 to 96 s each on one H100.", "rev-vdW-DF2 points that settle a minimum, and its search for lower states, in the DFT code (109 atoms): 192 s on one H100."]}